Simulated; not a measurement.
{"formula": "Ca", "space_group": "Fm-3m", "property": "relaxed structure and ground state", "method": {"name": "PBEsol", "program": "dft", "in_general": "The crystal is relaxed with density functional theory in a plane-wave PAW code, using PBEsol, a GGA functional, with spin. DFT starts from a learned potential's guess (PET-MAD or PET-OMat) where that lies near the starting structure, and from the starting structure too where the guess goes far. A few collinear magnetic orders are tried wherever a moment survives, and the relaxation keeps the starting symmetry unless such an order lowers it. All this is at 0 K, for perfectly ordered crystals, without zero-point energy, spin–orbit coupling, a Hubbard U or long-range dispersion forces."}, "structure": {"cell": {"a": 5.455}, "sites": [["Ca", "4a", 0, 0, 0]], "relaxed_in": "PBEsol", "starting_structure": "a measured one from the Crystallography Open Database", "before_relaxation": {"space_group": "Fm-3m", "cell": {"a": 5.588}, "sites": [["Ca", "4a", 0, 0, 0]]}}, "values": {"volume_Å3_per_atom": 40.58, "density_g_per_cm3": 1.64, "formation_energy_eV_per_atom": 0.0, "band_gap_eV": 0.0, "magnetic_order": "none"}, "measured": ["Measured at 299 K: a = 5.588 Å (Bernstein and Smith, Acta Crystallographica, 1959; COD 9011033). The relaxed volume is 7.0% smaller."], "notes_on_the_results": {"notes": ["Relaxed Ca: space group Fm-3m, 1 atom in the primitive cell, 40.58 Å³ per atom, 1.64 g/cm³", "Neighbours: Ca has 12 Ca at 3.86 Å [cuboctahedron].", "Formation energy: 0.000 eV per atom, from fcc Ca (space group Fm-3m).", "Magnetism: no moments survive from a start with parallel spins. The first, coarse run had moments, which died in the relaxation.", "Band gap (PBEsol): none, so it is a metal. The density of states at the Fermi level, averaged over about 0.1 eV, is 1.48 per eV per atom."]}, "run_times": {"this_calculation": ["PBEsol single point (1 atom, 6×6×6 k-mesh, spin-polarised): 1 s on 4 vCPUs (AMD EPYC).", "PBEsol relaxation, 3 runs (1 atom): from 2 s (17×17×17 k-mesh, 2 steps) to 6 s (13×13×13 k-mesh, spin-polarised, 5 steps) on 4 vCPUs (AMD EPYC), summing to 14 s.", "PBEsol single point with band energies (1 atom, 10×10×10 k-mesh, bands at 177 k-points): 1 s on 4 vCPUs (AMD EPYC).", "Together these used 64 vCPU-seconds."]}}